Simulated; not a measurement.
{"series": "Core levels of the products of the adsorption of the compounds SiX4 on bare Cu₂O(111)", "what_changes": "the ligands", "about": "These values are gathered from the members' own records, and the series may have further members that aren't given here. A pair of members is compared in the methods that have both. The methods disagree on it if two put it in opposite orders, each by more than any stated margin, and it's otherwise too close to tell if one is within that margin. Signs are counted likewise. A percentage is null where the mean size is within the margin. Agreement between methods doesn't show that they're right.", "quantities": [{"quantity": "Si 2p3/2 binding energy from the clean face's vacuum level, in eV", "methods_and_checks": ["Plane-wave PAW DFT in VASP 6.6.1, as the difference of total energies with and without a core hole, corrected on a surface for the hole's periodic images. Each functional takes the same structure, which r²SCAN+rVV10 in our DFT code relaxed, mostly from a learned potential's proposal. Each element's binding energies are tied to one measured line, so the functionals' agreement on their size shows little, and it's their changes between members that test them. The runs have a frozen core, and on our test molecules r²SCAN's 2p shifts of Al, Si, P and S were on average 6 to 7% larger than all-electron PySCF's, by up to 0.6 eV, and some metals' were off by as large a share or more. A small shift whose initial- and final-state parts nearly cancel can be off by a larger one. A member with unlike atoms of an element gives the sort that its note names. Unless the quantity names an element, that atom can be of another element from one member to the next, as the one that binds comes first. Outside metals each face has its own zero, its vacuum level, so a change of binding energy between faces includes that of their potentials, and spectra wouldn't show it as it stands. Members can differ in their site and coverage, and their own records have the known errors."], "members": [{"member": "SiH4", "note": "2p3/2 of Si in SiH3, bonded to 3 H, and to O and Cu of the surface; its own record has a doubt; its sort is unchecked against measurements", "r²SCAN": 106.36, "HSE06": 106.53, "PBEsol": 106.27}, {"member": "SiCl4", "note": "2p3/2 of Si in Cl3Si, bonded to 3 Cl, and to O of the surface; its own record has a doubt; its sort is unchecked against measurements. Its energy was slow to settle, probably as electrons drifted into a level that the hole pulls down, so every functional's value may include some or all of that transfer.", "r²SCAN": 108.64, "HSE06": 108.86, "PBEsol": 108.4}], "agreement": {"margin": 0.1, "all methods": {"on_each_member's_sign": {"agree": 2, "disagree": 0}, "on_each_pair's_order": {"agree": 1, "disagree": 0}}, "HSE06 against r²SCAN": {"on_each_member's_sign": {"agree": 2, "disagree": 0}, "on_each_pair's_order": {"agree": 1, "disagree": 0}, "mean_difference": 0.195, "mean_absolute_difference_as_percent_of_the_mean_size": 0.2, "mean_absolute_difference_in_changes_between_members_as_percent_of_their_mean_size": 2.2}, "PBEsol against r²SCAN": {"on_each_member's_sign": {"agree": 2, "disagree": 0}, "on_each_pair's_order": {"agree": 1, "disagree": 0}, "mean_difference": -0.165, "mean_absolute_difference_as_percent_of_the_mean_size": 0.2, "mean_absolute_difference_in_changes_between_members_as_percent_of_their_mean_size": 6.6}}}, {"quantity": "shift of the named atom's line from the free molecule's, in eV", "methods_and_checks": ["Plane-wave PAW DFT in VASP 6.6.1, as the difference of total energies with and without a core hole, corrected on a surface for the hole's periodic images. Each functional takes the same structure, which r²SCAN+rVV10 in our DFT code relaxed, mostly from a learned potential's proposal. Each element's binding energies are tied to one measured line, so the functionals' agreement on their size shows little, and it's their changes between members that test them. The runs have a frozen core, and on our test molecules r²SCAN's 2p shifts of Al, Si, P and S were on average 6 to 7% larger than all-electron PySCF's, by up to 0.6 eV, and some metals' were off by as large a share or more. A small shift whose initial- and final-state parts nearly cancel can be off by a larger one. A member with unlike atoms of an element gives the sort that its note names. Unless the quantity names an element, that atom can be of another element from one member to the next, as the one that binds comes first. Outside metals each face has its own zero, its vacuum level, so a change of binding energy between faces includes that of their potentials, and spectra wouldn't show it as it stands. Members can differ in their site and coverage, and their own records have the known errors."], "members": [{"member": "SiH4", "note": "2p3/2 of Si in SiH3, bonded to 3 H, and to O and Cu of the surface; counted from free SiH4's Si bonded to 4 H; its own record has a doubt; its sort is unchecked against measurements", "r²SCAN": -0.74, "HSE06": -0.57, "PBEsol": -0.83}, {"member": "SiCl4", "note": "2p3/2 of Si in Cl3Si, bonded to 3 Cl, and to O of the surface; counted from free SiCl4's Si bonded to 4 Cl; its own record has a doubt; its sort is unchecked against measurements. Its energy was slow to settle, probably as electrons drifted into a level that the hole pulls down, so every functional's value may include some or all of that transfer.", "r²SCAN": -1.56, "HSE06": -1.41, "PBEsol": -1.58}], "agreement": {"margin": 0.1, "all methods": {"on_each_member's_sign": {"agree": 2, "disagree": 0}, "on_each_pair's_order": {"agree": 1, "disagree": 0}}, "HSE06 against r²SCAN": {"on_each_member's_sign": {"agree": 2, "disagree": 0}, "on_each_pair's_order": {"agree": 1, "disagree": 0}, "mean_difference": 0.16, "mean_absolute_difference_as_percent_of_the_mean_size": 13.9, "mean_absolute_difference_in_changes_between_members_as_percent_of_their_mean_size": 2.4}, "PBEsol against r²SCAN": {"on_each_member's_sign": {"agree": 2, "disagree": 0}, "on_each_pair's_order": {"agree": 1, "disagree": 0}, "mean_difference": -0.055, "mean_absolute_difference_as_percent_of_the_mean_size": 4.8, "mean_absolute_difference_in_changes_between_members_as_percent_of_their_mean_size": 8.5}}}, {"quantity": "shift from the substrate's own line, of a surface atom that the species has changed, in eV", "methods_and_checks": ["Plane-wave PAW DFT in VASP 6.6.1, as the difference of total energies with and without a core hole, corrected on a surface for the hole's periodic images. Each functional takes the same structure, which r²SCAN+rVV10 in our DFT code relaxed, mostly from a learned potential's proposal. Each element's binding energies are tied to one measured line, so the functionals' agreement on their size shows little, and it's their changes between members that test them. The runs have a frozen core, and on our test molecules r²SCAN's 2p shifts of Al, Si, P and S were on average 6 to 7% larger than all-electron PySCF's, by up to 0.6 eV, and some metals' were off by as large a share or more. A small shift whose initial- and final-state parts nearly cancel can be off by a larger one. A member with unlike atoms of an element gives the sort that its note names. Unless the quantity names an element, that atom can be of another element from one member to the next, as the one that binds comes first. Outside metals each face has its own zero, its vacuum level, so a change of binding energy between faces includes that of their potentials, and spectra wouldn't show it as it stands. Members can differ in their site and coverage, and their own records have the known errors."], "members": [{"member": "SiH4", "note": "2p3/2 of surface Cu bonded to H and O, and to Si of the species; its own record has a doubt; its sort is unchecked against measurements", "r²SCAN": 0.71, "HSE06": 0.75, "PBEsol": 0.69}, {"member": "SiCl4", "note": "2p3/2 of surface Cu bonded to O, and to Cl of the species; the mean of 1 at 0.43 and 1 at 0.31 in r²SCAN; its own record has a doubt; its sort is unchecked against measurements", "r²SCAN": 0.37, "HSE06": 0.41, "PBEsol": 0.36}], "agreement": {"margin": 0.1, "all methods": {"on_each_member's_sign": {"agree": 2, "disagree": 0}, "on_each_pair's_order": {"agree": 1, "disagree": 0}}, "HSE06 against r²SCAN": {"on_each_member's_sign": {"agree": 2, "disagree": 0}, "on_each_pair's_order": {"agree": 1, "disagree": 0}, "mean_difference": 0.04, "mean_absolute_difference_as_percent_of_the_mean_size": 7.4, "mean_absolute_difference_in_changes_between_members_as_percent_of_their_mean_size": 0.0}, "PBEsol against r²SCAN": {"on_each_member's_sign": {"agree": 2, "disagree": 0}, "on_each_pair's_order": {"agree": 1, "disagree": 0}, "mean_difference": -0.015, "mean_absolute_difference_as_percent_of_the_mean_size": 2.8, "mean_absolute_difference_in_changes_between_members_as_percent_of_their_mean_size": 2.9}}}]}